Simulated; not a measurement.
{"formula": "VFe4Ni3", "space_group": "Immm", "property": "magnetocrystalline anisotropy and orbital moments", "method": {"name": "r²SCAN with spin–orbit coupling, in the projected form, by second variation, summed by tetrahedra", "program": "dft", "known_error": "On 20 ferromagnetic metals in our tests, given their measured structures and orders, it had the measured easy direction for 16 and the anisotropy constant within a factor of two for 10, but another order can reverse its sign. r²SCAN has no unique form for spins that can tilt. On 60 random magnets with small cells, in the DFT code but with smearing, older PAW data and coarser k-meshes, the spin–orbit part in its multicollinear form, which we trust less, differed from the projected form's by a median of 21%, and had the other sign for 6. In the projected form, second variation came within 10% of self-consistent runs for 56 of the 58 of those that had both."}, "notes": ["The anisotropy field is 2K/M, the magnetic hardness is √(K/μ₀M²), and the bound on the energy product is for a coercivity as large as that field.", "The anisotropy is for 0 K, and includes the dipolar energy. We haven't tested the orbital moments against measurements.", "The remaining notes are on the crystal's structure and ground state.", "r²SCAN puts the magnetic metals Cr, Fe and Co too low in energy beside many of their compounds, so one that has been made can seem unstable, most of all where that element is among its competing phases.", "r²SCAN can give a metal moments that are too large, or that the real one lacks, and can choose the wrong order."], "values": {"anisotropy_constant_MJ_per_m3": 0.34, "anisotropy_energy_meV_per_magnetic_atom": 0.028, "easy_axis": "b", "hard_axis": "c", "direction_is_clear_of_the_k_point_error": true, "anisotropy_field_T": 0.62, "magnetic_hardness_parameter": 0.48, "bound_on_the_energy_product_kJ_per_m3": 374, "spin_magnetisation_T": 1.38, "orbital_moments_μB": {"spins along b": {"V": -0.019, "Fe1": 0.051, "Fe2": 0.051, "Ni1": 0.023, "Ni2": 0.043}, "spins along a": {"V": -0.01, "Fe1": 0.05, "Fe2": 0.047, "Ni1": 0.022, "Ni2": 0.041}}}, "structure": {"cell": {"a": 3.401, "b": 3.622, "c": 15.013}, "sites": [["V", "2a", 0, 0, 0], ["Fe", "4i", 0, 0, 0.2505], ["Fe", "4j", 0.5, 0, 0.1214], ["Ni", "2c", 0.5, 0.5, 0], ["Ni", "4j", 0.5, 0, 0.3781]], "relaxed_in": "r²SCAN", "starting_structure": "a calculated one from the Alexandria database"}, "ground_state": {"method": "r²SCAN", "program": "dft", "energy_above_hull_meV_per_atom": 46, "magnetic_order": "ferrimagnetic"}, "notes_on_the_results": {"notes": ["In the calculated order, spins are opposed in all of the Fe2–V pairs at 2.49 Å and in none of the Fe1–Ni2 pairs at 2.56 Å. An element's sites are numbered as they come in the structure. The real crystal's pattern can be another.", "Spin–orbit coupling is added to the collinear state by second variation. In r²SCAN the spin moments within atomic spheres are V −1.45, Fe1 2.96, Fe2 2.86, Ni1 0.34, Ni2 0.63 μB. The magnetic atoms are taken to be those of V, Fe1, Fe2 and Ni2.", "The easiest direction is b. Spins along a cost 0.0282 meV per magnetic atom more, and along c, the hardest, 0.0521. The barrier between the first two is K = 0.342 MJ/m³, to within about 0.018 from the k-points and how they are summed.", "In meV per magnetic atom, the energy along a less that along b is made of +0.0170 from spin–orbit coupling in second variation with smearing, +0.0021 from removing the smearing and +0.0090 from the dipolar fields between the atoms (without a sample's shape). Half the change in each element's spin–orbit energy is V +0.0032, Fe +0.0401, Ni −0.0263. That splits what two elements cause together equally between them, and would add up to the first part if second order were exact.", "Orbital moments are means over a site's atoms, projected on orthogonalised (Löwdin) atomic orbitals, in second variation, and positive where parallel to the atom's spin.", "The dipolar part is summed over the spin density of the run without spin–orbit coupling. It leaves out each atom's field on itself, taking an atom to be all the points that lie nearest to it. With touching spheres as the atoms, it would be +0.0094 meV per magnetic atom, in place of +0.0090.", "In its projected form, r²SCAN sees the spin density only along the direction that is being tested, so a tilt of the spins away from that direction has no exchange field.", "The finest k-mesh has 3,840 points. The directions' energies are summed on it by tetrahedra, which have no smearing but converge more slowly with the k-mesh. The density, the spin and orbital moments and the elements' shares have a Gaussian smearing of 0.1 eV. The PAW data and the cutoff, of 561 eV, are the defaults of the DFT code."]}, "run_times": {"this_property": ["r²SCAN single point (8 atoms, 480 k-points, spin-polarised): 27 s on 4 vCPUs (Intel Xeon).", "NumPy and SciPy, dipolar sum over the spin density: 2 s on 4 vCPUs (Intel Xeon).", "r²SCAN single point with force-theorem magnetic anisotropy, continued from the converged state (8 atoms, 480 k-points, 3,840-point k-mesh for the non-self-consistent bands, spin-polarised): 3.8 min on 4 vCPUs (Intel Xeon).", "Together these used 17 vCPU-minutes."]}}